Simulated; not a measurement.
{"formula": "InGa3N4", "space_group": "Cm", "property": "barrier to an ion's migration", "of": {"ion": "In", "charge": 3, "mechanism": "interstitial", "path": "the easiest"}, "method": {"name": "a search for hops in the learned potential PET-MAD, which gave no path to be calculated in r²SCAN", "program": "UPET 0.3.1 and ASE 3.30", "known_error": "For insulators' own interstitials we have compared only four barriers with measurements, and plain r²SCAN was 0.2 to 0.4 eV too low for F in three fluorites, and 0.06 for Ag in AgBr."}, "notes": ["The search ran in the learned potential PET-MAD, in a supercell of 64 atoms that repeats every 8.7 Å, with the crystal's lattice held. The interstitial and its saddles were then relaxed again in a cell of 320 atoms (16.9 Å), whose energies are given. The potential has no notion of charge.", "Within one search, any second potential only recalculates the energies, with no atom moved, and its figures aren't given here.", "The remaining notes are on the crystal's structure and ground state.", "The gap in r²SCAN is typically 20 to 30% too narrow, by our tests."], "values": {"barrier_eV": null}, "structure": {"cell": {"a": 12.063, "b": 3.266, "c": 5.681, "beta": 117.8}, "sites": [["In", "2a", 0, 0, 0], ["Ga", "2a", 0.2459, 0, 0.5812], ["Ga", "2a", 0.4981, 0, 0.5038], ["Ga", "2a", 0.7542, 0, 0.0913], ["N", "2a", 0.1994, 0, 0.1997], ["N", "2a", 0.4265, 0, 0.7427], ["N", "2a", 0.6864, 0, 0.6925], ["N", "2a", 0.9374, 0, 0.2919]], "relaxed_in": "r²SCAN", "starting_structure": "an ordered model of a disordered alloy, made by putting other elements into a structure from the Materials Project or the Crystallography Open Database and relaxing it with the learned potential PET-OMat"}, "ground_state": {"method": "r²SCAN", "program": "dft", "energy_above_hull_meV_per_atom": 55, "magnetic_order": "none"}, "notes_on_the_results": {"notes": ["No barrier is given, since in the learned potential PET-MAD the extra In takes a site of Ga and pushes that atom out, which would then move on in its place.", "The interstitial can rest in several forms. The lowest turned up only along one of the paths, and is at (0.72, 0.45, 0.60), with 4 N at 2.06 to 2.27 Å and 2 Ga at 2.59 to 3.03 Å (1 atom of Ga has moved 2.2 Å). Form A, which is 0.06 eV higher, is at (0.73, 0.00, 0.00), with 4 N at 2.03 to 2.34 Å and 1 Ga at 2.52 Å (1 atom of Ga has moved 2.1 Å).", "Energies are counted from the interstitial's lowest form. The lowest hops are one of 3.27 Å along b, with its saddle at 1.49 eV; one in which 2 atoms move together, by 3.28 and 3.20 Å, at 2.00 eV; one of 5.68 Å along c, at 3.00 eV; one in which 2 atoms move together, by 5.29 and 3.28 Å, at 3.00 eV. Of 15 candidate hops, 5 were followed to a saddle, and 1 of those proved to be several hops in a row.", "As the potential relaxes them, without DFT, the hops that it followed to a saddle cross the crystal along b at 1.49 eV, which fails a check and may be far off. That figure doesn't count as a value. Halfway along, and roughly relaxed by the potential in the smaller cell, one hop whose saddle wasn't reached lies at 1.09 eV. The search broke down there, so that is no result. Its band had its highest image at 2.20 eV when given up, which is no result either. Every barrier, place, length and energy here, but the perfect crystal's, comes from structures that the learned potential relaxed and DFT didn't."]}, "run_times": {"this_property": ["The learned potential PET-MAD, relaxations and nudged elastic bands for an interstitial's hops (65 atoms, at least 5 paths, minima and saddles relaxed again with 321 atoms): 1.8 h on 16 vCPUs (Intel Xeon)."]}}